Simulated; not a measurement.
{"formula": "Ba2InSn6", "space_group": "P-3m1", "property": "plasma frequency and Fermi velocity", "method": {"name": "r²SCAN", "program": "The DFT code and BoltzTraP2 26.3.1", "known_error": "In our tests on 28 metals, its plasma frequencies missed the measured ones by 13% in the median and were mostly too high, most of all in the magnets Fe and FeSn, at 1.7 and 2.6 times the measured."}, "notes": ["BoltzTraP2 interpolated the bands from 5073 irreducible k-points. The sums over the Fermi surface are at 300 K, without spin–orbit coupling. The plasma frequency is Drude's, unscreened. All electrons are taken to have one mean free path λ, which isn't calculated. Correlations that make electrons heavier are left out.", "The remaining notes are on the crystal's structure and ground state.", "r²SCAN puts grey tin, the reference for Sn, about 0.1 eV per atom too far below white tin, the metal (against the real difference in Mehl et al., arXiv:2010.07168). So a metal's formation energy can be about 0.1 eV too high for each Sn atom, as our fit to measured intermetallics also finds, with a wide scatter. That changes its energy above the hull only where elemental Sn is a competing phase."], "values": {"plasma_frequency_eV": 4.47, "rms_fermi_velocity_1e5_m_per_s": 7.69, "resistivity_times_mean_free_path_1e-16_ohm_m2": 20.2, "lowest_plasma_frequency_eV": 2.61, "highest_plasma_frequency_eV": 5.15, "resistivity_times_mean_free_path_along_best_axis_1e-16_ohm_m2": 15.6, "resistivity_times_mean_free_path_along_worst_axis_1e-16_ohm_m2": 49.3}, "structure": {"cell": {"a": 7.116, "c": 6.388}, "sites": [["Ba", "2d", "1/3", "2/3", 0.1516], ["In", "1a", 0, 0, 0], ["Sn", "6i", 0.1845, 0.8155, 0.6582]], "relaxed_in": "r²SCAN", "starting_structure": "a calculated one from the Alexandria database"}, "ground_state": {"method": "r²SCAN", "program": "dft", "energy_above_hull_meV_per_atom": 46, "magnetic_order": "none"}, "notes_on_the_results": {"notes": ["The plasma frequency is 5.15 eV in the ab plane and 2.61 along c, with a root mean square of 4.47. On their own k-mesh, these sums have 0.40 states per eV and atom at the Fermi level.", "The resistivity times λ is 15.6 × 10⁻¹⁶ Ω m² in the ab plane and 49.3 along c, with a harmonic mean of 20.2."]}, "run_times": {"this_property": ["r²SCAN single point with band energies (9 atoms, 180 k-points, bands at 51 k-points): 21 s on 4 vCPUs (AMD EPYC).", "r²SCAN single point with band energies, 11 runs (9 atoms, 180 k-points): from 10 s (bands at 100 k-points) to 78 s (bands at 2,537 k-points) on 16 vCPUs (AMD EPYC), summing to 5.4 min.", "BoltzTraP2, band interpolation and Boltzmann transport, 5 runs (9 atoms): from 7 s (6 bands, 51 irreducible k-points) to 35 s (6 bands, 1,766 irreducible k-points) on 4 vCPUs (AMD EPYC), summing to 74 s.", "BoltzTraP2, band interpolation and Boltzmann transport (9 atoms, 6 bands, 5,073 irreducible k-points): 1.9 min on 32 vCPUs (AMD EPYC).", "Together these used 2.5 vCPU-hours."]}}